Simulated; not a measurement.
{"formula": "V5S8", "space_group": "P312", "property": "relaxed structure and formation energy", "method": {"name": "r²SCAN+rVV10", "program": "dft", "known_error": "On layered crystals in our tests, it missed measured formation enthalpies by 0.08 eV per atom and volumes by 1.9% on average. Its competing phases and elements may have used any of our builds. Put on one zero, their energies agreed within 0.13 meV per atom in nine of ten, but about one magnetic run in fifty ended in another state."}, "notes": ["The hull is built from a list of measured and predicted phases of these elements, in the same method. Most of those were relaxed by a learned potential and then loosely by DFT, which in a few left the potential's cell as it was.", "In our tests the cohesive energies of 22 transition metals missed by 0.4 eV per atom on average, and a compound carries its elements' errors in proportion.", "The states at the Fermi level are averaged over about 0.1 eV.", "A label such as V1 counts that element's sites, in the structure's order.", "The formation energy is relative to bcc V and orthorhombic S₈.", "Without a U, r²SCAN+rVV10 can turn an insulating sulfide or selenide with moments into a metal, as r²SCAN did GaV₄S₈ in our tests, though most such metals had no gap in HSE06 either.", "r²SCAN+rVV10 can give a metal moments that are too large, or that the real one lacks, and can choose the wrong order.", "r²SCAN's large moments on V made several metals' volumes over 5% too large in our tests."], "caution": "Some of these results are doubtful; see the notes after them.", "values": {"formation_energy_eV_per_atom": -1.189, "energy_above_hull_meV_per_atom": 29, "cohesive_energy_eV_per_atom": 4.98, "band_gap_eV": 0.0, "states_at_fermi_level_per_eV_per_atom": 0.22, "unenhanced_sommerfeld_coefficient_mJ_per_K2_per_mol_of_atoms": 0.52, "density_g_per_cm3": 4.04, "volume_Å3_per_atom": 16.15, "magnetic_order": "antiferromagnetic", "kind_of_order_is_decided_in_this_method": false, "net_moment_μB_per_formula_unit": 0.0, "dimensions_of_bonding": 2, "is_polar": false, "nearest_neighbours_Å": {"V–S": 2.34}, "neighbours": {"V1 and V5": "6 S at 2.39 to 2.40 Å and 2 V at 2.98 to 3.00 Å [VS₆ octahedron, angles 84 to 96°]", "V2, V4 and V6": "6 S at 2.34 to 2.36 Å and 7 V at 2.98 to 3.20 Å [VS₆ trigonal prism]", "V3, V7 and V8": "6 S at 2.35 to 2.36 Å and 6 V at 3.20 Å [VS₆ trigonal prism]", "S1, S3 and S4": "4 V at 2.35 to 2.40 Å", "S2": "3 V (1 at 2.34 and 2 at 2.35 Å)"}, "lowest_mixture_of_other_formulas": [{"formula": "V3S4", "space_group": "C2/m", "share_of_atoms": 0.538, "formation_energy_eV_per_atom": -1.323, "structure_is_from": "the Materials Project"}, {"formula": "VS2", "space_group": "P6_3/mmc", "share_of_atoms": 0.462, "formation_energy_eV_per_atom": -1.05, "structure_is_from": "the Materials Project"}], "energy_above_that_mixture_meV_per_atom": 7}, "measured": ["Measured on V5S8 (C2/m): density 3.9 g/cm³ (single crystal, F2/m setting, measured density)."], "structure": {"cell": {"a": 5.543, "c": 23.675}, "sites": [["V", "1a", 0, 0, 0], ["V", "2g", 0, 0, 0.126], ["V", "2g", 0, 0, 0.3775], ["V", "2h", "1/3", "2/3", 0.1251], ["V", "2h", "1/3", "2/3", 0.2512], ["V", "2h", "1/3", "2/3", 0.3778], ["V", "2i", "2/3", "1/3", 0.1255], ["V", "2i", "2/3", "1/3", 0.3775], ["S", "6l", 0.0013, 0.3345, 0.6845], ["S", "6l", 0.3333, -0.0012, 0.5614], ["S", "6l", 0.3344, 0.0008, 0.064], ["S", "6l", 0.3343, 0.0014, 0.1871]], "relaxed_in": "r²SCAN+rVV10", "before_relaxation": {"source": "a guess, made by putting other elements into another crystal's structure, and relaxing or resizing it with learned potentials", "space_group": "P312", "cell": {"a": 5.568, "c": 24.066}, "sites": [["V", "1a", 0, 0, 0], ["V", "2g", 0, 0, 0.1248], ["V", "2g", 0, 0, 0.3745], ["V", "2h", "1/3", "2/3", 0.124], ["V", "2h", "1/3", "2/3", 0.2493], ["V", "2h", "1/3", "2/3", 0.375], ["V", "2i", "2/3", "1/3", 0.1243], ["V", "2i", "2/3", "1/3", 0.3745], ["S", "6l", 0.0012, 0.3345, 0.6865], ["S", "6l", 0.3334, 0.0003, 0.5649], ["S", "6l", 0.3338, 0.0004, 0.0637], ["S", "6l", 0.334, 0.0003, 0.185]]}}, "notes_on_the_results": {"notes": ["DFT reaches this structure both by itself and after a learned potential has taken the relaxation's first steps. No distortion of lower symmetry was looked for, except any that an order of spins or orbitals brings, so the crystal may be unstable against one.", "Through its 6 S, each V shares faces with 0 to 2 V, edges with 0 to 6 V, and corners with 0 to 12 V (V–S–V 134°).", "The strongest bonds, judged by their lengths, form layers, and the shortest contact between those is S–S at 3.44 Å.", "The crystal lies 29 meV per atom above another structure of this formula, one from the Materials Project in space group C2/m. That structure has a formation energy of −1.218 eV per atom and 17.1 Å³ per atom, and is listed with 13 atoms in its primitive cell. On its own mesh of k-points, that structure's gap is 0.2 eV in r²SCAN+rVV10 (a full calculation may find another magnetic order, and a gap that differs by about 1 eV).", "The relaxed crystal is itself among the listed phases, one built by analogy with a form of Nb₅S₈.", "The magnetic order is undecided, since the lowest states are too close to rank with confidence.", "In its magnetic order, a distortion shifts atoms by up to 0.02 Å, which is averaged out in the structure that is given."]}, "run_times": {"relaxation_and_ground_state": ["The learned potential PET-OMat, first guess at the structure, which DFT may not use (39 atoms): 11 s on 4 vCPUs (AMD EPYC).", "r²SCAN+rVV10 single point, 64 runs: from 17 s (39 atoms, 16 k-points, spin-polarised) to 2.1 min (78 atoms, 48 k-points, spin-polarised, light settings) on 16 vCPUs (AMD EPYC), summing to 71 min.", "r²SCAN+rVV10 relaxation, 9 runs (spin-polarised): from 46 s (39 atoms, 48 k-points, 4 steps) to 6.6 min (78 atoms, 96 k-points, 3 steps) on 16 vCPUs (AMD EPYC), summing to 28 min.", "r²SCAN+rVV10 single point (39 atoms, 16 k-points, spin-polarised): 5.2 min on 16 vCPUs (AMD EPYC).", "r²SCAN+rVV10 single point with band energies (78 atoms, 96 k-points, bands at 70 k-points, spin-polarised): 9.6 min on 16 vCPUs (AMD EPYC).", "Together these used 30 vCPU-hours."]}}